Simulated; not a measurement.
{"formula": "CmPt2", "space_group": "Fd-3m", "property": "surface energy and work function", "of": {"face": "(1 1 1)", "termination": "half a plane of Pt, with Cm at 0.56 Å beneath it as cut"}, "method": {"name": "r²SCAN on a slab", "program": "dft", "known_error": "In our r²SCAN tests on four faces of Fe and Ni, work functions were 0.25 to 1.0 eV too low, and Fe's mean surface energy matched measurement; other magnets' are untested."}, "notes": ["The slab was started in the crystal's magnetic order, and no other was tried at the face.", "The surface stress is rough: in our test on one face of a metal, it went from 0.8 to 1.9 N/m with the mesh and the thickness.", "The moments are sizes, for each element's outermost atoms, however deep those lie. Each is within a sphere whose radius is about 0.4 of its atom's shortest bond, so a change in that bond at the face changes the value by that alone.", "The cut leaves half of one plane on each side, and a face that ends in a whole plane can have very different values.", "The cut breaks 35.0 Cm–Pt (3.19 Å), 11.7 Cm–Cm (3.34 Å) and 11.7 Pt–Pt (2.72 Å) bonds per nm², for the two new faces together.", "The slab is bare and stoichiometric. A learned potential (PET-OMat, with Pu for Cm) chose its cut and starting positions, from which r²SCAN relaxed it. A reconstruction may have been missed, and no other thickness was tried.", "The values leave out spin–orbit coupling.", "The remaining notes are on the crystal's structure and ground state.", "Nearly all the compounds of Cm from which the hull is built are copies of like elements' compounds, so a missing competing phase is likelier than usual.", "r²SCAN can choose the wrong magnetic order in a metal."], "structure": {"origin_choice": 2, "cell": {"a": 7.706}, "sites": [["Cm", "8a", 0.125, 0.125, 0.125], ["Pt", "16d", 0.5, 0.5, 0.5]], "relaxed_in": "r²SCAN", "starting_structure": "a measured one from the Crystallography Open Database", "slab": {"atoms": 48, "thickness_A": 17.8, "surface_cell": {"a": 5.45, "b": 9.44, "gamma": 90.0}}}, "values": {"surface_energy_J_per_m2": 1.64, "work_function_eV": 3.45, "tensile_surface_stress_averaged_over_directions_N_per_m": 1.9, "outer_atoms_move_out_from_slab_middle_A": {"Pt": -0.07}, "moment_within_spheres_of_topmost_atoms_μB": {"Cm": 6.87}, "their_moment_within_spheres_in_the_crystal_μB": {"Cm": 6.87}}, "ground_state": {"method": "r²SCAN", "program": "dft", "energy_above_hull_meV_per_atom": 0, "magnetic_order": "antiferromagnetic"}, "notes_on_the_results": {"notes": ["Another cut of this face gives 1.71 J/m², as the mean of its two sides.", "Another cut of this face gives 1.57 J/m², as the mean of its two sides."]}, "run_times": {"this_property": ["The learned potential PET-OMat, first guess at the structure, which DFT may not use (12 atoms): 8 s on 4 vCPUs (AMD EPYC).", "The learned potential PET-OMat, screening and relaxations of candidate slabs, 3 runs (at most 96 atoms): from 51 s (1 face) to 1.8 min (7 faces) on 16 vCPUs, summing to 3.6 min.", "r²SCAN relaxation in a fixed cell, 5 runs (spin-polarised, cell with vacuum): from 4.9 min (24 atoms, 49 k-points, 5 steps) to 2.9 h (48 atoms, 28 k-points, 17 steps) on 16 vCPUs (AMD EPYC), summing to 5.4 h.", "r²SCAN relaxation in a fixed cell, 2 runs (72 atoms, 16 k-points, spin-polarised, cell with vacuum): 2.3 h (9 steps) and 4.9 h (12 steps) on 32 vCPUs (AMD EPYC).", "r²SCAN single point, 6 runs (spin-polarised): from 97 s (12 atoms, 800 k-points) to 43 min (36 atoms, 60 k-points, cell with vacuum) on 16 vCPUs (AMD EPYC), summing to 66 min.", "r²SCAN single point, 7 runs (spin-polarised): from 4.7 min (24 atoms, 425 k-points) to 2.4 h (72 atoms, 30 k-points, cell with vacuum) on 32 vCPUs, summing to 5.0 h.", "Together these used 495 vCPU-hours.", "These runs were for 7 cuts of its faces together."]}}